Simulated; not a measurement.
{"material": "amorphous Ti₇₁Pb₂₀Nb₉ oxide", "nominal_atomic_percent": {"Nb": 3.16, "O": 64.85, "Pb": 7.03, "Ti": 24.96}, "how_its_cells_were_made": "The learned potential PET-MAD-S 1.6 cooled 6 melts of about 100 atoms (starting temperature 2900 to 3400 K) at 64 to 75 K/ps, with its pressure corrected to DFT's, to 45% of their starting temperature, and then to 300 K in a few ps. VASP, in r²SCAN+rVV10 without spin, then relaxed each glass's atoms and volume at 0 K. Springs kept the hot anions from pairing. So fast a quench leaves more disorder than a real glass has, and the composition may really crystallise or unmix.", "cell": "Number 2 of 6. One cell's values scatter about the glass's.", "atoms_in_the_cell": {"Nb": 2, "O": 64, "Pb": 7, "Ti": 26}, "structure": {"method": "A learned potential's quench, last relaxed in r²SCAN+rVV10 by our DFT code.", "cubic_cell_side_angstrom": 10.828, "positions_angstrom": {"Nb": [[10.11, 7.55, 3.3], [5.99, 9.54, 4.95]], "O": [[10.23, 9.0, 4.54], [0.33, 1.65, 8.53], [3.44, 10.54, 10.3], [7.69, 10.08, 5.32], [5.41, 7.99, 6.05], [10.3, 6.42, 9.99], [9.89, 10.57, 10.76], [0.79, 4.33, 7.71], [9.22, 10.28, 8.28], [0.98, 5.33, 1.37], [4.78, 10.68, 5.81], [4.02, 6.37, 7.85], [5.88, 10.28, 3.19], [10.18, 3.86, 4.98], [0.96, 10.05, 7.21], [8.74, 3.81, 2.71], [1.32, 0.84, 0.86], [5.15, 1.27, 0.57], [6.63, 5.32, 8.27], [1.14, 9.58, 9.92], [2.57, 7.67, 0.25], [4.72, 8.45, 9.93], [3.28, 4.02, 7.73], [1.96, 0.32, 4.87], [3.33, 0.88, 2.44], [8.52, 9.03, 2.64], [5.32, 1.23, 8.97], [9.8, 1.12, 5.07], [8.31, 8.31, 10.09], [6.36, 7.92, 3.76], [1.91, 6.5, 6.29], [9.75, 6.42, 4.72], [1.01, 2.36, 3.31], [1.77, 9.53, 2.35], [4.21, 8.42, 2.14], [1.99, 4.95, 9.88], [3.25, 3.17, 1.35], [10.64, 8.02, 1.16], [1.64, 7.24, 8.8], [7.79, 3.32, 5.41], [4.98, 3.67, 9.67], [6.63, 10.05, 8.8], [4.18, 5.63, 0.74], [6.81, 3.36, 0.98], [1.16, 7.16, 3.34], [6.4, 7.34, 1.12], [3.33, 9.03, 7.64], [6.58, 9.9, 0.57], [2.65, 2.45, 9.81], [8.18, 1.18, 3.13], [6.24, 5.13, 3.01], [5.32, 2.89, 7.03], [2.91, 8.77, 5.07], [7.56, 3.03, 8.89], [7.32, 5.97, 5.46], [8.01, 5.45, 10.74], [2.95, 1.11, 7.3], [7.72, 1.1, 10.45], [10.0, 3.71, 9.87], [8.85, 6.44, 2.13], [3.83, 6.75, 4.08], [9.15, 5.22, 7.49], [4.77, 5.37, 5.73], [10.52, 0.01, 2.57]], "Pb": [[7.07, 1.39, 7.18], [9.53, 1.86, 1.02], [6.36, 7.7, 8.27], [10.77, 8.0, 6.7], [0.92, 2.28, 5.89], [2.05, 4.42, 3.07], [5.52, 1.72, 2.82]], "Ti": [[3.93, 2.29, 8.25], [7.62, 4.88, 1.84], [0.52, 9.8, 0.93], [3.55, 4.16, 10.71], [6.38, 2.42, 10.35], [9.19, 10.62, 3.91], [9.05, 7.03, 0.28], [0.1, 10.7, 8.69], [5.88, 6.21, 4.4], [3.05, 1.26, 0.6], [8.36, 4.61, 9.06], [2.76, 8.7, 9.41], [8.2, 10.16, 9.88], [8.95, 2.67, 4.24], [0.77, 3.36, 9.2], [4.57, 7.4, 0.72], [1.12, 6.46, 0.03], [2.73, 8.18, 3.32], [2.19, 5.64, 7.93], [5.33, 10.46, 10.15], [2.9, 10.35, 6.35], [1.59, 0.67, 3.09], [5.12, 4.71, 7.43], [8.84, 5.01, 5.74], [3.67, 7.14, 5.97], [6.77, 8.86, 2.12]]}}, "density": {"method": "The volume that VASP's r²SCAN+rVV10 gave after the learned potential's quench.", "known_error": "It was 4% from the measured density (root mean square) in 45 oxide glasses and dense films.", "g_per_cm3": 5.11}, "thermal_conductivity": {"method": "Calculated by the harmonic theory of Allen and Feldman, in r²SCAN+rVV10 without spin, by our plane-wave PAW DFT code. That relaxed the cell's atoms again at its volume, to 0.003 eV/Å, and found its force constants by perturbation theory, at 500 eV and Γ. They were interpolated to 4×4×4 wavevectors, with the long-ranged forces of the Born charges. A mode's diffusivity sums its couplings to the others by the heat flux, and we gave that sum's delta function a Gaussian's standard deviation of 1.1 meV, which is four spacings of the lower half of the modes. The modes have Bose–Einstein statistics, and the structure is frozen at every temperature. Anharmonicity, the long free paths of sound waves, any electrons' heat and a film's interfaces are left out.", "known_error": "It usually reads low, and it failed its check on films. For about 55 bulk oxide glasses at room temperature, it gave a median 0.8 of the measured value, and 0.65 to 1.1 for eight in ten. About a quarter of those were measured as diffusivities, which we multiplied by our own heat capacities. For 19 oxide and nitride films the median was 0.8 too, but that range was 0.5 to 1.6, and it predicted the changes between one laboratory's films no better than assuming none. In–Zn and In–Ga–Zn oxides read 0.45 to 0.75, and no oxide of Hf or Zr could be checked. Other temperatures are nearly unchecked, and the cold values can be much lower still, as Si₃N₄'s was at 100 K.", "at_300_k_w_per_m_k": 0.948, "along_x_y_and_z_at_300_k_w_per_m_k": [0.915, 1.05, 0.876], "by_temperature_w_per_m_k": {"100 K": 0.424, "150 K": 0.624, "200 K": 0.77, "250 K": 0.874, "300 K": 0.948, "400 K": 1.04, "500 K": 1.09, "600 K": 1.12}}, "dielectric_response": {"method": "Perturbation theory in r²SCAN+rVV10 by our DFT code, on a shifted 2×2×2 mesh, with the ions' part from the harmonic modes at Γ. One soft mode can dominate that part in a cell.", "known_error": "These weren't themselves checked against measurements. In 356 oxide cells both constants were a median 2% above those of a method in VASP, whose static constant erred by about 25% against measured oxides. That one was 1.6 to 1.8 times too high for five of nine films with much La or Zr, and only 0.4 to 0.6 of the four highest measured constants, those of Nb₂O₅, SrTa₂O₆, LaLuO₃ and a bismuth borate.", "electronic_dielectric_constant": 5.38, "static_dielectric_constant": 40.3, "mean_born_charges_e": {"Nb": 5.8, "O": -2.69, "Pb": 3.35, "Ti": 5.29}}, "run_times": ["r²SCAN+rVV10 relaxation, perturbation theory with a field and Allen–Feldman sums in our DFT code (99 atoms): 558 s on 16 vCPUs (AMD EPYC)."]}